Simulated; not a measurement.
{"formula": "Zr4ZnO2", "space_group": "Cmcm", "property": "relaxed structure and formation energy", "method": {"name": "r²SCAN", "program": "dft", "known_error": "On compounds other than oxides and halides in our tests, it missed measured formation enthalpies by 0.06 eV per atom and volumes by 1.6% on average. Its competing phases and elements may have used any of our builds. Put on one zero, their energies agreed within 0.13 meV per atom in nine of ten, but about one magnetic run in fifty ended in another state."}, "notes": ["A learned potential took the relaxation's first steps, and DFT finished it. No distortion of lower symmetry was looked for, except any that an order of spins or orbitals brings, so the crystal may be unstable against one.", "The hull is built from a list of measured and predicted phases of these elements, in the same method. Most of those were relaxed by a learned potential and then loosely by DFT, which in a few left the potential's cell as it was.", "In our tests the cohesive energies of 22 transition metals missed by 0.4 eV per atom on average, and a compound carries its elements' errors in proportion.", "The states at the Fermi level are averaged over about 0.1 eV.", "A label such as Zr1 counts that element's sites, in the structure's order.", "The formation energy is relative to ω-Zr (lower in r²SCAN than its usual form), hcp Zn and O₂ molecules.", "Our list of phases has no other structure of this formula, so none was compared."], "values": {"formation_energy_eV_per_atom": -1.699, "energy_above_hull_meV_per_atom": 83, "cohesive_energy_eV_per_atom": 5.97, "band_gap_eV": 0.0, "states_at_fermi_level_per_eV_per_atom": 0.4, "unenhanced_sommerfeld_coefficient_mJ_per_K2_per_mol_of_atoms": 0.94, "density_g_per_cm3": 7.1, "volume_Å3_per_atom": 15.45, "magnetic_order": "none", "dimensions_of_bonding": 3, "is_polar": false, "nearest_neighbours_Å": {"Zr–O": 2.2, "Zr–Zn": 2.69}, "neighbours": {"Zr1": "4 O at 2.33 Å, 2 Zn at 3.09 Å and 12 Zr (2 at 3.09, 8 at 3.40 and 2 at 3.48 Å)", "Zr2": "2 O at 2.20 Å (149° apart), 2 Zn at 2.69 Å and 10 Zr (4 at 3.15, 4 at 3.40 and 2 at 3.48 Å) [1 more Zn at 3.47 Å]", "Zr3": "3 O (1 at 2.29 and 2 at 2.33 Å), 2 Zn at 2.76 Å and 10 Zr at 2.96 to 3.48 Å", "Zn": "8 Zr (2 at 2.69, 4 at 2.76 and 2 at 3.09 Å)", "O": "6 Zr (1 at 2.20, 1 at 2.29 and 4 at 2.33 Å) [OZr₆ octahedron, angles 80 to 97°]"}, "shortest_distances_of_other_pairs_Å": {"Zn–Zn": 3.48}, "lowest_mixture_of_other_formulas": [{"formula": "Zr3ZnO", "space_group": "Cmcm", "share_of_atoms": 0.714, "formation_energy_eV_per_atom": -1.332, "structure_is_from": "OQMD"}, {"formula": "ZrO", "space_group": "P-62m", "share_of_atoms": 0.286, "formation_energy_eV_per_atom": -2.905, "structure_is_by_analogy": true}], "energy_above_that_mixture_meV_per_atom": 83}, "structure": {"cell": {"a": 3.479, "b": 11.048, "c": 11.258}, "sites": [["Zr", "4a", 0, 0, 0], ["Zr", "4c", 0, 0.4286, 0.25], ["Zr", "8f", 0, 0.2581, 0.6059], ["Zn", "4c", 0, 0.1146, 0.25], ["O", "8f", 0, 0.3752, 0.062]], "relaxed_in": "r²SCAN", "before_relaxation": {"source": "a calculated one from the Alexandria database", "space_group": "Cmcm", "cell": {"a": 3.52, "b": 11.112, "c": 11.316}, "sites": [["Zr", "4a", 0, 0, 0], ["Zr", "4c", 0, 0.4289, 0.25], ["Zr", "8f", 0, 0.257, 0.6066], ["Zn", "4c", 0, 0.1146, 0.25], ["O", "8f", 0, 0.3745, 0.0615]]}}, "notes_on_the_results": {"notes": ["Through its 4 O, Zr1 shares edges with 4 Zr, and corners with 12 Zr (Zr–O–Zr 95 to 174°). Through its 2 O, Zr2 shares corners with 10 Zr (Zr–O–Zr 88 to 161°). Through its 3 O, Zr3 shares edges with 3 Zr, and corners with 9 Zr (Zr–O–Zr 88 to 174°). That count leaves out Zn.", "No lower state came from starting with parallel spins."]}, "run_times": {"relaxation_and_ground_state": ["The learned potential PET-MAD, first guess at the structure, which DFT may not use (14 atoms): 13 s on 4 vCPUs (Intel Xeon).", "r²SCAN single point, 2 runs (14 atoms): 15 s (180 k-points, light settings) and 19 s (48 k-points, spin-polarised) on 4 vCPUs (AMD EPYC).", "r²SCAN single point, 3 runs (14 atoms): from 9 s (180 k-points, spin-polarised, light settings) to 19 s (450 k-points) on 16 vCPUs, summing to 39 s.", "r²SCAN relaxation, 2 runs (14 atoms): 15 s (192 k-points, 6 steps) and 26 s (450 k-points, 4 steps) on 16 vCPUs (AMD EPYC).", "r²SCAN single point with band energies (14 atoms, 216 k-points, bands at 206 k-points): 16 s on 16 vCPUs (AMD EPYC).", "Together these used 29 vCPU-minutes."]}}